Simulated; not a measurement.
{"formula": "K2NaCdCl5", "space_group": "Cmc2_1", "property": "effective masses", "method": {"name": "r²SCAN+rVV10 without spin–orbit coupling or phonons, as the bare bands' conductivity masses, averaged over each edge's carriers at 300 K", "program": "The DFT code and BoltzTraP2 26.3.1", "known_error": "We have no test on bands as narrow as its holes', whose masses depend strongly on the functional, and whose real carriers often hop as small polarons, while in our tests the electrons' masses of 12 semiconductors were 8% off HSE06's."}, "notes": ["A carrier's mass is the harmonic mean over directions.", "The distance to the next band is the least at one k-point, among the states within 0.1 eV of the edge.", "The remaining notes are on the crystal's structure and ground state.", "The gap of a halide in r²SCAN+rVV10 is typically 25 to 35% too narrow, by our tests."], "values": {"electron_mass_mₑ": 0.52, "electron_masses_by_direction_mₑ": {"along a": 0.43, "along b": 0.58, "along c": 0.59}, "electron_density_of_states_mass_mₑ": 0.52, "effective_density_of_conduction_states_at_300_K_per_cm3": 9.3e+18, "conduction_bottom_at": "Γ", "distance_to_the_next_conduction_band_eV": 0.42, "hole_mass_mₑ": 8.0, "hole_masses_by_direction_mₑ": {"along a": 3.1, "along c": 28, "along b": 46}, "hole_density_of_states_mass_mₑ": 11, "effective_density_of_valence_states_at_300_K_per_cm3": 9.7e+20, "valence_top_at": "Γ", "distance_to_the_next_valence_band_eV": 0.0}, "structure": {"cell": {"a": 4.064, "b": 17.226, "c": 13.645}, "sites": [["K", "4a", 0, 0.0913, 0], ["K", "4a", 0, 0.1378, 0.3717], ["Na", "4a", 0, 0.4628, 0.214], ["Cd", "4a", 0, 0.2207, 0.6445], ["Cl", "4a", 0, 0.074, 0.6033], ["Cl", "4a", 0, 0.267, 0.0119], ["Cl", "4a", 0, 0.3025, 0.2703], ["Cl", "4a", 0, 0.3689, 0.674], ["Cl", "4a", 0, 0.4945, 0.8937]], "relaxed_in": "r²SCAN+rVV10", "starting_structure": "a calculated one from the Alexandria database"}, "ground_state": {"method": "r²SCAN+rVV10", "program": "dft", "energy_above_hull_meV_per_atom": 44, "magnetic_order": "none"}, "run_times": {"this_property": ["r²SCAN+rVV10 single point with band energies, 6 runs (18 atoms, 24 k-points): from 13 s (bands at 160 k-points) to 36 s (bands at 320 k-points) on 16 vCPUs, summing to 2.2 min.", "BoltzTraP2, band interpolation and Boltzmann transport (18 atoms, 14 bands, 324 irreducible k-points): 15 s on 4 vCPUs (AMD EPYC).", "Together these used 36 vCPU-minutes."]}}